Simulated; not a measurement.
{"formula": "YPt3Ga2", "space_group": "P6/mmm", "property": "plasma frequency and Fermi velocity", "method": {"name": "r²SCAN", "program": "The DFT code and BoltzTraP2 26.3.1", "known_error": "In our tests on 28 metals, its plasma frequencies missed the measured ones by 13% in the median and were mostly too high, most of all in the magnets Fe and FeSn, at 1.7 and 2.6 times the measured."}, "notes": ["BoltzTraP2 interpolated the bands from 171 irreducible k-points. The sums over the Fermi surface are at 300 K, without spin–orbit coupling. The plasma frequency is Drude's, unscreened. All electrons are taken to have one mean free path λ, which isn't calculated. Correlations that make electrons heavier are left out."], "structure": {"cell": {"a": 5.516, "c": 3.995}, "sites": [["Y", "1a", 0, 0, 0], ["Pt", "3g", 0.5, 0, 0.5], ["Ga", "2c", "1/3", "2/3", 0]], "relaxed_in": "r²SCAN", "starting_structure": "a calculated one from the Alexandria database"}, "values": {"plasma_frequency_eV": 5.96, "rms_fermi_velocity_1e5_m_per_s": 9.04, "resistivity_times_mean_free_path_1e-16_ohm_m2": 13.1, "lowest_plasma_frequency_eV": 3.75, "highest_plasma_frequency_eV": 8.85, "resistivity_times_mean_free_path_along_best_axis_1e-16_ohm_m2": 6.47, "resistivity_times_mean_free_path_along_worst_axis_1e-16_ohm_m2": 26.9}, "ground_state": {"method": "r²SCAN", "program": "dft", "energy_above_hull_meV_per_atom": 60, "magnetic_order": "none"}, "notes_on_the_results": {"notes": ["The plasma frequency is 3.75 eV in the ab plane and 8.85 along c, with a root mean square of 5.96. On their own k-mesh, these sums have 0.29 states per eV and atom at the Fermi level.", "The resistivity times λ is 26.9 × 10⁻¹⁶ Ω m² in the ab plane and 6.47 along c, with a harmonic mean of 13.1.", "The remaining notes are on the crystal's structure and ground state.", "The crystal lies 60 meV per atom above another structure of this formula, one from Alexandria in space group P6_3/mmc."]}, "run_times": {"this_property": ["r²SCAN single point with band energies, 3 runs (6 atoms, 490 k-points): from 13 s (bands at 84 k-points) to 26 s (bands at 320 k-points) on 4 vCPUs, summing to 53 s.", "BoltzTraP2, band interpolation and Boltzmann transport, 2 runs (6 atoms, 4 bands): 9 s (84 irreducible k-points) and 9 s (171 irreducible k-points) on 4 vCPUs (AMD EPYC).", "Together these used 4.7 vCPU-minutes."]}}